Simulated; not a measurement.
{"formula": "Rb2Se2", "space_group": "P-62m", "property": "self-trapping of a carrier as a small polaron", "of": {"carrier": "electron"}, "method": {"name": "r²SCAN+rVV10 supercell at one k-point, searched from several distortions in PBEsol, with the carrier's self-interaction avoided by taking its energy from an orbital of the distorted, neutral cell and its forces from a run with a twentieth of it, and corrected for the cell's size", "program": "VASP 6.6.1, with our DFT code for the permittivities, and pydefect 0.10.1 for the correction", "known_error": "In 34 cases in oxides and halides, of which only three were free holes, it agreed with measurement on whether a carrier traps itself."}, "notes": ["The remaining notes are on the crystal's structure and ground state.", "A real form can lie above another if it is made at high pressure or temperature. DFT can also misrank two forms, as r²SCAN puts rutile above anatase, and hcp Co above bcc.", "The gap in r²SCAN+rVV10 is typically 20 to 30% too narrow, by our tests."], "caution": "Some of these results are doubtful; see the notes after them.", "structure": {"cell": {"a": 9.272, "c": 6.145}, "sites": [["Rb", "3f", 0.3134, 0, 0], ["Rb", "3g", 0.6479, 0, 0.5], ["Se", "2e", 0, 0, 0.3045], ["Se", "4h", "1/3", "2/3", 0.1969]], "relaxed_in": "r²SCAN+rVV10", "starting_structure": "a calculated one from the Materials Project"}, "values": {"trapping_energy_eV": null}, "ground_state": {"method": "r²SCAN+rVV10", "program": "our DFT code", "energy_above_hull_meV_per_atom": 14, "magnetic_order": "none"}, "notes_on_the_results": {"notes": ["The supercell has 48 atoms, and its images lie 11.1 Å apart. In that cell, at one mean-value k-point, away from Γ, VASP relaxed two starting distortions with PBEsol. In r²SCAN+rVV10, at that k-point, the undistorted cell's lowest empty orbital is 86% on Se and 14% on Rb, counting only what lies within spheres about the atoms, which would miss much of it if it is s-like. The electron's level is the energy of the lowest empty orbital of the distorted, neutral cell.", "Self-trapping energy: not settled, since from one starting structure its level reached the other band edge, which a semilocal gap puts too near, and the method can't follow it there.", "The remaining notes are on the crystal's structure and ground state.", "The crystal lies 14 meV per atom above another structure of this formula, one built by analogy with a form of RbTe, in space group Pbam."]}, "run_times": {"this_property": ["Our DFT code, r²SCAN single point, 2 runs (12 atoms): 17 s (36 k-points) and 27 s (96 k-points) on 4 vCPUs (AMD EPYC).", "Our DFT code, r²SCAN single point with band energies (12 atoms, 36 k-points, bands at 44 k-points): 20 s on 16 vCPUs (AMD EPYC).", "Our DFT code, r²SCAN single point with band energies, 2 runs (12 atoms, 36 k-points): 22 s (bands at 6 k-points) and 25 s (bands at 12 k-points) on 4 vCPUs (AMD EPYC).", "Our DFT code, r²SCAN DFPT Γ-point phonons, permittivity and Born charges with their ground state (12 atoms, 45 k-points, further k-points of its own for the field's response): 79 s on 16 vCPUs (AMD EPYC)."]}}